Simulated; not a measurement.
{"formula": "CuSCN", "space_group": "R3m", "property": "vacancy", "of": {"defect": "S vacancy", "charge": 0}, "method": {"name": "r²SCAN supercell, relaxed in a fixed cell", "program": "dft", "known_error": "In 25 pure metals the vacancy's energy was 0.3 eV from the measured one on average and up to 1.1 eV off, and five vacancies other than O's in compounds with a gap were 0.2 to 1.1 eV too low; no alloy or metallic compound was checked, and of magnetic compounds only two oxides, whose O vacancies were 0.3 and 0.9 eV too high."}, "notes": ["It is in a supercell of 64 atoms that repeats every 10.3 Å.", "In the compound the chemical potential of S is at most its element's, and wherever it is lower, the vacancy costs less by as much.", "Only the neutral defect was calculated, though in a crystal with a gap a charged one may cost less.", "The remaining notes are on the crystal's structure and ground state.", "r²SCAN puts Cu's and Ag's filled d levels too high, so such a compound's gap is typically 0.6 to 1.1 eV too narrow, and can close."], "values": {"formation_energy_with_its_atom_put_in_its_element_eV": 1.26, "the_same_with_no_atom_moved_eV": 2.57, "element_as": "orthorhombic S₈ (space group Fddd)", "change_of_net_moment_muB": 0.0}, "structure": {"cell": {"a": 3.788, "c": 16.377}, "sites": [["Cu", "3a", 0, 0, 0], ["C", "3a", 0, 0, 0.1862], ["N", "3a", 0, 0, 0.115], ["S", "3a", 0, 0, 0.2876]], "relaxed_in": "r²SCAN", "starting_structure": "a calculated one from the Materials Project"}, "ground_state": {"method": "r²SCAN", "program": "dft", "energy_above_hull_meV_per_atom": 286, "magnetic_order": "none"}, "notes_on_the_results": {"notes": ["Relaxing moves the nearest atom, C, by 0.20 Å inwards. That counts only the distance from the site, and the whole move is up to 0.68 Å. The distances that shorten by 0.4 Å or more, to under 3.6 Å, are 1 C–Cu from 3.25 to 1.89 Å, 4 Cu–Cu from 3.79 to 3.34 Å, 1 Cu–N from 4.19 to 3.04 Å, 2 C–S from 4.14 to 3.51 Å and 2 C–C from 3.79 to 3.37 Å. Further out, 1 Cu and 1 N move by 0.7 to 0.9 Å.", "The crystal's gap in r²SCAN is 2.39 eV, and the vacancy leaves no level deep in it, and no free electrons or holes. Its empty levels lie down to about 0.1 eV under the conduction band, and its filled levels lie in the valence band or near it, so any electrons that it frees lie that low, which doesn't rule out a deep donor.", "A learned potential (PET-OMat) gave DFT its first guess. It also pushed the atoms around this vacancy to look for other minima, and the lowest that it reached in that way led DFT to the form that counts. Such a search can miss a still lower one. Also relaxed: the same site from its first guess, 0.20 eV higher (its largest move is Cu's 0.74 Å and its shortest new contact is C–Cu at 2.08 Å); the same site from the undistorted crystal, 0.88 eV higher (its largest move is C's 0.39 Å)."]}, "run_times": {"this_property": ["The learned potential PET-OMat, relaxations of a supercell with a vacancy (63 atoms, 1 defect position): 79 s on 16 vCPUs (AMD EPYC).", "r²SCAN relaxation in a fixed cell, 4 runs (2×2×2 k-mesh): from 19 s (63 atoms, 5 steps) to 40 s (64 atoms, 7 steps) on 16 vCPUs (AMD EPYC), summing to 1.8 min.", "r²SCAN single point, 7 runs (63 atoms): from 23 s (2×2×2 k-mesh, spin-polarised) to 39 s (3×3×3 k-mesh) on 16 vCPUs (AMD EPYC), summing to 3.1 min.", "r²SCAN single point, 3 runs: from 4 s (4 atoms, 128 k-points) to 41 s (63 atoms, 2×2×2 k-mesh) on 4 vCPUs, summing to 51 s.", "Together these used 1.7 vCPU-hours.", "Its runs, timed or not, include those on the perfect crystal, but not any shared ones behind its element's energy."]}}